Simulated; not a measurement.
{"formula": "LiSrGaN2", "space_group": "C2/m", "property": "electric field gradients and quadrupole couplings", "method": {"name": "r²SCAN", "program": "dft", "known_error": "In our tests on 74 crystals, 83 quadrupole couplings of various elements lay typically 10% from the measured ones, and within 25% four times in five, though small ones can be far off."}, "notes": ["The gradients are for atoms at rest. Vzz is the tensor's principal value of largest size. A coupling is the size of eQVzz/h, for the isotope's tabulated quadrupole moment Q (Stone, IAEA, INDC(NDS)-0833, 2021). A site's number counts its element's sites in the structure's order.", "The remaining notes are on the crystal's structure and ground state.", "The gap in r²SCAN is typically 20 to 30% too narrow, by our tests."], "caution": "Some of these results are doubtful; see the notes after them.", "values": {"sites": {"Li1": {"Vzz_1e21_V_per_m2": 0.2, "asymmetry": 0.92, "isotope": "7Li", "quadrupole_coupling_size_MHz": 0.197, "highest_NQR_line_MHz": 0.111}, "Li2": {"Vzz_1e21_V_per_m2": -0.26, "asymmetry": 0.64, "isotope": "7Li", "quadrupole_coupling_size_MHz": 0.252, "highest_NQR_line_MHz": 0.134}, "Sr1": {"Vzz_1e21_V_per_m2": 4.75, "asymmetry": 0.86, "isotope": "87Sr", "quadrupole_coupling_size_MHz": 35.0, "highest_NQR_line_MHz": 5.47}, "Sr2": {"Vzz_1e21_V_per_m2": -6.34, "asymmetry": 0.75, "isotope": "87Sr", "quadrupole_coupling_size_MHz": 46.8, "highest_NQR_line_MHz": 7.42}, "Sr3": {"Vzz_1e21_V_per_m2": 8.67, "asymmetry": 0.82, "isotope": "87Sr", "quadrupole_coupling_size_MHz": 63.9, "highest_NQR_line_MHz": 10.1}, "Ga1": {"Vzz_1e21_V_per_m2": 5.35, "asymmetry": 0.77, "Vzz_axis": "at 83° to its shortest bond (to N)", "isotope": "69Ga", "quadrupole_coupling_size_MHz": 22.1, "highest_NQR_line_MHz": 12.1}, "Ga2": {"Vzz_1e21_V_per_m2": -1.99, "asymmetry": 0.7, "Vzz_axis": "at 34° to its shortest bond (to N)", "isotope": "69Ga", "quadrupole_coupling_size_MHz": 8.23, "highest_NQR_line_MHz": 4.43}, "N1": {"Vzz_1e21_V_per_m2": -1.9, "asymmetry": 0.41, "isotope": "14N", "quadrupole_coupling_size_MHz": 0.94, "highest_NQR_line_MHz": 0.801}, "N2": {"Vzz_1e21_V_per_m2": -3.57, "asymmetry": 0.78, "isotope": "14N", "quadrupole_coupling_size_MHz": 1.76, "highest_NQR_line_MHz": 1.67}, "N3": {"Vzz_1e21_V_per_m2": 3.72, "asymmetry": 0.75, "isotope": "14N", "quadrupole_coupling_size_MHz": 1.84, "highest_NQR_line_MHz": 1.72}, "N4": {"Vzz_1e21_V_per_m2": 2.7, "asymmetry": 0.74, "isotope": "14N", "quadrupole_coupling_size_MHz": 1.33, "highest_NQR_line_MHz": 1.25}}}, "structure": {"cell": {"a": 6.071, "b": 10.126, "c": 12.654, "beta": 91.32}, "sites": [["Li", "4i", 0.0936, 0, 0.4177], ["Li", "8j", 0.1299, 0.1829, 0.1818], ["Sr", "4g", 0, 0.3193, 0], ["Sr", "4h", 0, 0.3338, 0.5], ["Sr", "4i", 0.4469, 0, 0.243], ["Ga", "4i", 0.1081, 0, 0.9115], ["Ga", "8j", 0.1515, 0.1626, 0.6879], ["N", "4i", 0.2181, 0, 0.066], ["N", "4i", 0.2486, 0, 0.6096], ["N", "8j", 0.1733, 0.178, 0.3502], ["N", "8j", 0.2027, 0.1593, 0.8429]], "relaxed_in": "r²SCAN", "starting_structure": "a measured one from the Crystallography Open Database"}, "ground_state": {"method": "r²SCAN", "program": "dft", "energy_above_hull_meV_per_atom": 0, "magnetic_order": "none"}, "notes_on_the_results": {"notes": ["By Löwdin's projections, Ga1's p orbital along the axis of Vzz holds 0.53 electrons, and the two across it 0.54 each on average; Ga2's p orbital along the axis of Vzz holds 0.56 electrons, and the two across it 0.54 each on average. These counts move charge from anions to cations, so they compare only between sites with like neighbours, and to about 0.03 electron. In our tests an imbalance of under 0.2 electron followed the gradient poorly.", "Where the asymmetry is near 1, Vzz's sign and axis say little."]}, "run_times": {"this_property": ["r²SCAN single point with electric field gradients (30 atoms, 96 k-points): 11 s on 16 vCPUs (AMD EPYC).", "r²SCAN single point (30 atoms, 96 k-points): 21 s on 16 vCPUs (AMD EPYC).", "Together these used 8.5 vCPU-minutes."]}}